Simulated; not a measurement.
{"formula": "ZnO", "space_group": "P6_3mc", "property": "the optical frequencies, with the atoms that move in each", "method": {"name": "lattice dynamics at Γ, starting from the crystal as relaxed in r²SCANh", "program": "our DFT code", "run_in": "r²SCANh", "as_run": ["Our DFT code calculated the vibrations at Γ by perturbation theory in r²SCANh, for the relaxed crystal."], "in_general": "The harmonic frequencies at the zone centre of the primitive cell are calculated in the ground state's own method and magnetic order, for a metal or an insulator. They leave out the longitudinal shift, anharmonicity and the rest of the zone, so they can't show that a crystal is stable. Against 15 or more crystals' measurements, r²SCAN's and HSE06's highest frequency was typically 2 or 3% off, more if soft. Our DFT code gives the force constants, or VASP the forces on displaced atoms, from which our own scripts take them. The scripts impose the crystal's symmetry and the acoustic sum rule, and find the modes."}, "notes": ["Our DFT code calculated the vibrations at Γ by perturbation theory in r²SCANh, for the relaxed crystal."], "structure": {"cell": {"a": 3.231, "c": 5.195}, "sites": [["Zn", "2b", "1/3", "2/3", 0], ["O", "2b", "1/3", "2/3", 0.3801]], "relaxed_in": "r²SCANh", "starting_structure": "a measured one from the Crystallography Open Database"}, "values": {"lowest_optical_vibration_at_Γ_in_cm⁻¹": 95, "highest_vibration_at_Γ_without_the_longitudinal_shift_in_cm⁻¹": 556}, "notes_on_the_results": {"notes": ["Optical vibrations at Γ in cm⁻¹, each with the element that has the largest share of its kinetic energy: 95 (×2, 86% Zn), 264 (99% Zn), 382 (80% O), 406 (×2, 80% O), 438 (×2, 86% O), 556 (99% O). In a polar crystal these are the transverse frequencies.", "Each element's frequency in cm⁻¹, if one of its atoms moved in every primitive cell, all in step, with the other atoms held, as a root mean square over sites and directions: Zn 199 and O 412. That leaves out the forces between an atom and its own copies, the nearest 3.2 Å away, so an atom that moved alone could be far faster. The root mean square of all the frequencies at Γ, with the three acoustic ones as zero, is 324 cm⁻¹."]}, "run_times": {"this_calculation": ["Our DFT code, r²SCANh DFPT Γ-point phonons with their ground state (4 atoms, 600 k-points): 2.1 min on 16 vCPUs (Intel Xeon)."]}}